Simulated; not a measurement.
{"formula": "Ti2Pt2SnGe", "space_group": "Pm", "property": "band gap", "method": {"name": "HSE06, without phonons or spin–orbit coupling, but for the values that name the coupling", "program": "dft", "known_error": "In our tests on nine compounds of Pd, Pt or Ir without moments, none an oxide, fluoride or chloride, HSE06 missed the measured gap by 0.3 eV on average, either way."}, "notes": ["The change that spin–orbit coupling makes to the gap is from HSE06 made self-consistent with it.", "HSE06's band edges weren't searched for again with the coupling, so its gap with that may really be narrower.", "Coordinates of k are in the reciprocal axes of the conventional cell."], "caution": "The crystal's structure or ground state is in some doubt; see the notes after the results.", "structure": {"cell": {"a": 10.514, "b": 4.29, "c": 10.526, "beta": 109.48}, "sites": [["Ti", "1a", 0, 0, 0], ["Ti", "1a", 0.2435, 0, 0.7521], ["Ti", "1a", 0.4926, 0, 0.4881], ["Ti", "1a", 0.7494, 0, 0.2471], ["Ti", "1b", 0.1206, 0.5, 0.3655], ["Ti", "1b", 0.3693, 0.5, 0.1218], ["Ti", "1b", 0.6267, 0.5, 0.8766], ["Ti", "1b", 0.8681, 0.5, 0.6213], ["Pt", "1a", 0.2421, 0, 0.9986], ["Pt", "1a", 0.4968, 0, 0.7473], ["Pt", "1a", 0.738, 0, 0.4892], ["Pt", "1a", 0.9986, 0, 0.2421], ["Pt", "1b", 0.1192, 0.5, 0.6302], ["Pt", "1b", 0.3688, 0.5, 0.3628], ["Pt", "1b", 0.6299, 0.5, 0.129], ["Pt", "1b", 0.8788, 0.5, 0.8791], ["Sn", "1a", 0.4973, 0, 0.9994], ["Sn", "1a", 0.7478, 0, 0.7465], ["Sn", "1a", 0.9956, 0, 0.496], ["Sn", "1b", 0.3692, 0.5, 0.6192], ["Ge", "1a", 0.2459, 0, 0.2451], ["Ge", "1b", 0.1215, 0.5, 0.8749], ["Ge", "1b", 0.6198, 0.5, 0.3696], ["Ge", "1b", 0.8741, 0.5, 0.1229]], "relaxed_in": "r²SCAN", "starting_structure": "a calculated one from the Open Quantum Materials Database"}, "values": {"band_gap_eV": 1.41, "gap_type": "direct", "valence_top_at": "Γ", "conduction_bottom_at": "Γ", "least_direct_gap_eV": 1.41, "band_gap_with_spin_orbit_eV": 1.34, "least_direct_gap_with_spin_orbit_eV": 1.34}, "ground_state": {"method": "r²SCAN", "program": "dft", "energy_above_hull_meV_per_atom": 16, "band_gap_eV": 1.0, "band_gap_with_spin_orbit_eV": 0.89, "magnetic_order": "none"}, "notes_on_the_results": {"notes": ["The conduction bands are as low at the zone-boundary point k = (0, 0.5, 0), to within 0.01 eV.", "The remaining notes are on the crystal's structure and ground state.", "The ground state's band edges weren't searched for again with spin–orbit coupling, so its gap with that may be too wide."]}, "run_times": {"this_property": ["HSE06 single point with band energies (24 atoms, 48 k-points, bands at 4 k-points): 1.8 min on 32 vCPUs (AMD EPYC).", "HSE06 single point (24 atoms, 12 k-points): 34 s on 16 vCPUs (AMD EPYC).", "HSE06+SOC single point (24 atoms, 12 k-points): 3.0 min on 32 vCPUs (AMD EPYC).", "Together these used 2.7 vCPU-hours."]}}